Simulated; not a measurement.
{"formula": "Ca2CrNb2O8", "space_group": "P-1", "property": "orbital make-up of the electronic states", "method": {"name": "r²SCAN+U (U = 1 eV on Cr), with Löwdin's projections of the states", "program": "our DFT code", "known_error": "In our tests on eleven compounds of Cr to Ni, VASP's U, which acts on other orbitals than our DFT code's, gave the d states 1 to 9 points more of the valence edge, in one made the lowest empty state another band's, and moved the d states' centre up by up to 0.4 eV and the anion's p down by up to 0.6 in the five where those were compared, while another choice of orbitals often changes a share by 10 to 60% of itself."}, "notes": ["Our DFT code projects the states on free atoms' orbitals, made orthogonal by Löwdin's method, and our own script averages over energy, so counts and shares are approximate.", "A shell's centre is the mean energy of the middle 80% of its filled states, over all its element's atoms, and its marks are the means around their 10% and 90% points. Its count includes its share of the bonds, so a formally empty shell has one too.", "What a shell has below the lowest energy that is counted, as in the 2s bands of N, O and F, is left out, so its count can be short.", "Energies are from the valence-band top, and states are counted down to −12 eV. A shell may have gaps between its marks, so its centre is a mean and needn't be a level. Weight in a distant band can pull a mark far out, and the centre too.", "The U lowers the filled states of the shell that it acts on and raises the empty ones, so these figures depend on its size.", "The shares of the highest filled and the lowest empty state are means over any states that are degenerate with them. Those within 0.3 eV can differ, since a flatter band nearby can outweigh that state.", "The rest of the states lies in shells that aren't named, such as most elements' outer s, or in no orbital, as between the atoms. Most metals' empty p shells aren't projected on, so their neighbours' counts and shares take in part of that weight.", "The empty d shell of Ca is projected on for the shares, and not for the counts.", "The d shell of Ca is wide enough to take in part of the neighbours' states, so its weight in the filled states can be too high.", "The remaining notes are on the crystal's structure and ground state.", "In our tests on oxides, the gap in r²SCAN with a U missed measured ones by 0.5 eV on average, and was about as often too wide as too narrow.", "r²SCAN+U can choose the wrong magnetic order, or give one to a crystal that really has none."], "caution": "The crystal's structure or ground state is in some doubt; see the notes after the results.", "values": {"filled_shells": {"Cr 3d": {"electrons_per_atom": 4.3, "centre_eV": -1.39, "lower_mark_eV": -5.1, "upper_mark_eV": 0.0}, "Nb 4d": {"electrons_per_atom": 2.6, "centre_eV": -5.48, "lower_mark_eV": -6.4, "upper_mark_eV": -3.5}, "O 2p": {"electrons_per_atom": 5.0, "centre_eV": -4.11, "lower_mark_eV": -6.1, "upper_mark_eV": -2.5}}, "shares_within_0.3_eV_of_the_valence_band_top_percent": {"Cr 3d": 75, "O 2p": 13, "Nb 4d": 5, "the rest": 8}, "shares_within_0.3_eV_of_the_conduction_band_bottom_percent": {"Nb 4d": 64, "O 2p": 14, "Cr 3d": 14, "Ca 3d": 2, "the rest": 5}, "shares_of_the_highest_filled_state_percent": {"Cr 3d": 74, "O 2p": 13, "Nb 4d": 4, "the rest": 8}, "shares_of_the_lowest_empty_state_percent": {"Nb 4d": 68, "O 2p": 13, "Cr 3d": 11, "Ca 3d": 3, "the rest": 5}}, "structure": {"cell": {"a": 5.374, "b": 6.507, "c": 9.759, "alpha": 105.47, "beta": 90.71, "gamma": 92.32}, "sites": [["Ca", "2i", 0.2471, 0.0404, 0.4158], ["Ca", "2i", 0.2539, 0.6166, 0.5833], ["Cr", "2i", 0.2623, 0.8464, 0.9928], ["Nb", "2i", 0.2428, 0.493, 0.2309], ["Nb", "2i", 0.2477, 0.2174, 0.7718], ["O", "2i", 0.0096, 0.3569, 0.6288], ["O", "2i", 0.0394, 0.2708, 0.1286], ["O", "2i", 0.0945, 0.735, 0.1479], ["O", "2i", 0.1605, 0.9583, 0.6317], ["O", "2i", 0.3336, 0.3553, 0.3721], ["O", "2i", 0.4088, 0.0708, 0.8898], ["O", "2i", 0.4286, 0.5086, 0.8564], ["O", "2i", 0.4938, 0.7606, 0.3717]], "relaxed_in": "r²SCAN+U (U = 1 eV on Cr)", "starting_structure": "a calculated one from the Materials Project"}, "ground_state": {"method": "r²SCAN+U", "program": "our DFT code", "energy_above_hull_meV_per_atom": 122, "magnetic_order": "antiferromagnetic"}, "notes_on_the_results": {"notes": ["The remaining notes are on the crystal's structure and ground state.", "The lowest calculated mixture of competing phases rests on the fitted energy of Cr, with which that metal's compounds are usually off by 0.1 eV for each of its atoms, and seldom by over 0.3. Alloys and other metal-rich compounds of Cr are left out in r²SCAN+U, and one of them might lower the mixture.", "The electrons with a U may settle in several states, and this is the lowest that a search found in this cell."]}, "run_times": {"this_property": ["Our DFT code, r²SCAN+U single point with density of states, 2 runs (26 atoms, 60 k-points, 594-point k-mesh for the density of states, spin-polarised): 6.7 to 6.8 min each on 16 vCPUs (AMD EPYC).", "Of these, the runs added for the analysis of the shells (methods run: r²SCAN+U) used 1.8 vCPU-hours.", "Of these, the runs added for the analysis of the band edges (methods run: r²SCAN+U) used 1.8 vCPU-hours.", "A calculation may also rest on runs that weren't added for it."]}}